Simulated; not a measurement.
{"fragment": "SiCl2", "formula": "SiCl2", "covered_by": "Cl*, 6 in the cell, or 4.4 a nm²", "face": "Mo₃Si(110)", "about": "Part of a network of reactions for the thermal atomic layer deposition of Mo3Si on itself. The slab was cut from the crystal at rev-vdW-DF2's lattice (a = 4.891 Å), and is 6.7 Å thick, with its lowest 44% of atoms held and Si outermost. In rev-vdW-DF2 it had the lowest surface energy of 15 endings of 5 low-index faces that aren't polar, each in its smallest cell, at chemical potentials midway between those of the film's equilibria with its two neighbouring solids. In rev-vdW-DF2's tests of this slab with Cl, CO and an adatom, a finer k-mesh than the energies' moved an energy of adsorption by up to 0.008 eV (0.5%), a wider cell (where the site was the same) by 0.005 eV (0.3%), and more held layers by 0.05 eV (3.1%), where the percentages are of those energies' mean size.", "method": "Plane-wave PAW DFT in our DFT code. rev-vdW-DF2 made the structures and vibrations, from starts that learned potentials proposed, and r²SCAN+rVV10, optB88-vdW and RPBE are single points on those structures. optB88-vdW is close kin to rev-vdW-DF2, so their agreement shows little. RPBE has no dispersion, so it binds large fragments too weakly, to the slab and to each other. A star marks what is adsorbed. Energies are electronic, with no zero-point energy unless they say so. PET-MAD ran with D3 dispersion. The slab is Mo48Si24, with its lowest 32 atoms held, in a cell of 1.35 nm² by 22.5 Å, with a dipole correction. Its k-mesh is 2×2 shifted for structures and 3×3 shifted for energies, which are extrapolated from a Gaussian smearing of 0.2 eV. Each energy had a search for lower electronic states. rev-vdW-DF2's also tested for a magnet, and the other methods have spin only where it found one. In a bond or a structure the slab's atoms are marked (s) and the layer's (l), and z is from the slab's highest atom under the layer alone. Atoms count as bonded within 1.22 times the sum of their covalent radii plus 0.1 Å, and hollows of different stacking aren't told apart. Wavenumbers are with the slab held still, so by the reduced mass the stretch of a bond to one of its atoms is too low, by up to about half where that atom is much the lighter. The layer is held still too, so the stretch of a heavy atom's bond to one of its light atoms can be several times too low. The layer's copies are spectators, and whatever the equation names is added to them. Every structure has that same count, which stay whole on the slab but are arranged anew, and its energy is taken against the layer alone, as its own search arranged it, which needn't be the lowest way. What is added can squeeze the spectators into the rest of a small cell, which can cost more than on a wide face at this coverage. Only a metal atom that is added, bare or in a complex, may bond to spectators, and not if one of its ligands is their like. Any other bond to one counts as another species, and so as another step. Whether such a layer would form, or last at a process's temperature, isn't tested here.", "the_layer_alone_in_rev-vdW-DF2": {"copies_by_their_bonds": {"Cl to 1 Mo and 1 Si": 6}}, "known_errors": ["Against 9 binding energies of H, O and small molecules on Ru, Rh and Ir, derived from measurements, the mean absolute error was 0.33 eV (29% of the mean size) in rev-vdW-DF2, 0.49 (43%) in r²SCAN+rVV10, 0.33 (29%) in optB88-vdW and 0.29 (25%) in RPBE. In rev-vdW-DF2, all of them were too strong. RPBE's error is mostly that of NH₃ and two alkanes, which it binds too weakly or not at all. In rev-vdW-DF2, 7 differences between them of over 0.2 eV (0.61 on average) were 25% off, and 100% had the right sign. So rev-vdW-DF2 missed our pass mark (0.2 eV and 25%, with differences under 50% off and 85% right in sign). Trends between faces are barely tested. No measured case had a halogen, a precursor or a large ligand, or was on Mo or a compound.", "That check is of clean faces. Among spectators only two values were checked, water's binding among O on Ru and CO's barrier to burning among O on Rh (with 0.44 of a layer, against the measured 0.5), and the mean absolute error was 0.18 eV (20% of the mean size) in rev-vdW-DF2, 0.33 (37%) in r²SCAN+rVV10, 0.18 (21%) in optB88-vdW and 0.27 (30%) in RPBE. These are too few for a pass.", "A lower arrangement may exist. A fragment that is no step's reactant has seldom had such a start.", "Of 161 random states and tops on covered faces, a search twice as long from another seed found one lower by over 0.1 eV for 29 (18%), by 1.12 eV at most, and only a higher one for 25. It found one for 1 of the 2 that had none.", "In 14 random cases with no spin in the narrower cells, VASP's r²SCAN+rVV10 gave the saddles' heights over their two ends within 0.008 eV of this program's on average (1.0% of their mean size), and 0.04 eV at worst."], "search": "The learned potential PET-MAD relaxed 64 starts, and then 32 changes to the lowest. Some were set aside, as it bonded to a spectator (11 starts); it broke up (2 starts); a spectator rose out of contact with the slab (1 start). Another learned potential relaxed the lowest again. DFT relaxed 4 of the proposed structures.", "reaction": "SiCl2(g) → SiCl2*", "its_energy_eV": {"covered": {"rev-vdW-DF2": -2.54, "r²SCAN+rVV10": -2.9, "optB88-vdW": -2.51, "RPBE": -1.62, "range": "1.28 eV, 54% of their mean size (0.39 eV without RPBE)", "signs": "agree"}, "clean": {"rev-vdW-DF2": -2.38, "r²SCAN+rVV10": -2.67, "optB88-vdW": -2.33, "RPBE": -1.65}}, "rise_from_the_clean_face_eV": {"rev-vdW-DF2": -0.16, "r²SCAN+rVV10": -0.23, "optB88-vdW": -0.18, "RPBE": 0.03, "range": "0.26 eV, 173% of their mean size (0.07 eV without RPBE)", "signs": "too near zero to tell"}, "in_rev-vdW-DF2": {"bonded": "Cl to 1 Mo; Si to 2 Mo and 1 Si", "bonded_on_the_clean_face": "Cl to 1 Mo; Si to 2 Mo and 1 Si", "bonds_to_the_slab_Å": {"Cl1–Mo(s)": [2.6], "Si2–Si(s)": [2.36], "Si2–Mo(s)": [2.45, 3.19]}, "own_bonds_Å": {"Cl1–Si2": 2.22, "Si2–Cl3": 2.07}, "bader_charge_e": -0.25, "bader_charges_e": {"Cl1": -0.66, "Si2": 1.13, "Cl3": -0.71}, "work_function_eV": {"the_layer_alone": 5.11, "with_it": 5.12}, "wavenumbers_cm-1": "57 72 132 134 175 208 237 361 544", "to_the_nearest_spectators_Å": ["Cl1–Cl(l) 3.25", "Cl3–Cl(l) 3.72", "Cl1–Cl(l) 3.92"], "structure_Å": "Cl1 0.00 0.00 2.05; Si2 1.14 -1.86 1.63; Cl3 1.91 -2.35 3.48; Mo(s) -0.12 0.10 -0.55; Mo(s) 0.68 -3.01 -0.48; Si(s) 2.37 -0.75 -0.05; Cl(l) -2.88 -1.45 1.67; Cl(l) 5.13 -2.82 1.67; Cl(l) -2.87 2.65 1.78"}, "run_times": ["a search for a fragment's layers with the learned potential PET-MAD (92 atoms): 3,029 s on 16 vCPUs (AMD EPYC).", "anneals by molecular dynamics, and relaxations with a learned potential, and not DFT (78 atoms): 100 s on one shared H100.", "relaxations with a learned potential, and not DFT, 2 runs (78 to 81 atoms): 1 s each on one shared H100.", "rev-vdW-DF2 relaxation of a slab in our DFT code, 9 runs (78 to 81 atoms): 60 to 204 s each on 16 vCPUs (AMD EPYC, Intel Xeon).", "rev-vdW-DF2 single point on a slab in our DFT code, with a search for lower electronic states, 3 runs (78 to 81 atoms): 28 to 345 s each on 16 vCPUs (AMD EPYC).", "a search for a fragment's poses with the learned potential PET-MAD (75 atoms): 285 s on 16 vCPUs (AMD EPYC).", "a search for a fragment's poses among spectators with the learned potential PET-MAD (81 atoms): 253 s on 16 vCPUs (AMD EPYC).", "r²SCAN+rVV10 single point on a slab in our DFT code, with a search for lower electronic states, 2 runs (78 to 81 atoms): 134 to 306 s each on 16 vCPUs (AMD EPYC, Intel Xeon).", "optB88-vdW single point on a slab in our DFT code, with a search for lower electronic states, 2 runs (78 to 81 atoms): 61 to 87 s each on 16 vCPUs (AMD EPYC, Intel Xeon).", "RPBE single point on a slab in our DFT code, with a search for lower electronic states, 2 runs (78 to 81 atoms): 48 to 50 s each on 16 vCPUs (AMD EPYC).", "rev-vdW-DF2 force constants of an adsorbate by finite differences in our DFT code (81 atoms): 554 s on 16 vCPUs (Intel Xeon)."]}